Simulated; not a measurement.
{"formula": "C9H11ClFNPd", "space_group": "P-1", "property": "electric field gradients and quadrupole couplings", "method": {"name": "r²SCAN+rVV10", "program": "dft", "known_error": "In our tests on 74 crystals, 83 quadrupole couplings of various elements lay typically 10% from the measured ones, and within 25% four times in five, though small ones can be far off."}, "notes": ["The gradients are for atoms at rest. Vzz is the tensor's principal value of largest size. A coupling is the size of eQVzz/h, for the isotope's tabulated quadrupole moment Q (Stone, IAEA, INDC(NDS)-0833, 2021). A site's number counts its element's sites in the structure's order.", "Our tests had no ²H, and no ¹⁴N in a molecule. Where water or a CH₃, NH₃ or NH₄ group turns, a measured coupling is an average, and can be far smaller.", "The remaining notes are on the crystal's structure and ground state.", "In a crystal of molecules, the gap in r²SCAN+rVV10 was typically 35 to 45% narrower than by G₀W₀ in our tests."], "caution": "Some of these results are doubtful; see the notes after them.", "structure": {"cell": {"a": 6.991, "b": 7.883, "c": 9.474, "alpha": 70.8, "beta": 72, "gamma": 80.54}, "sites": [["N", "2i", 0.2297, 0.3038, 0.3305], ["H", "2i", -0.0079, 0.3066, 0.5315], ["H", "2i", 0.043, 0.532, 0.6423], ["H", "2i", 0.0729, 0.7636, 0.6074], ["H", "2i", 0.1528, 0.2836, 0.1362], ["H", "2i", 0.1593, 0.5646, 0.8906], ["H", "2i", 0.2148, 0.0269, 0.3678], ["H", "2i", 0.2486, 0.0674, 0.9348], ["H", "2i", 0.2707, 0.0812, 0.5182], ["H", "2i", 0.3598, 0.9051, 0.1735], ["H", "2i", 0.4127, 0.2881, 0.1134], ["H", "2i", 0.4585, 0.0935, 0.3397], ["Pd", "2i", 0.384, 0.487, 0.3622], ["C", "2i", 0.0126, 0.3306, 0.4078], ["C", "2i", 0.1975, 0.8231, 0.9047], ["C", "2i", 0.1991, 0.637, 0.9559], ["C", "2i", 0.2519, 0.9218, 0.9809], ["C", "2i", 0.2559, 0.547, 0.0917], ["C", "2i", 0.2633, 0.3474, 0.1593], ["C", "2i", 0.2983, 0.1144, 0.3932], ["C", "2i", 0.3127, 0.8291, 0.1149], ["C", "2i", 0.3158, 0.6418, 0.1716], ["Cl", "2i", 0.4444, 0.2979, 0.6125], ["F", "2i", 0.1391, 0.9125, 0.7738]], "relaxed_in": "r²SCAN+rVV10", "starting_structure": "a measured one from the Crystallography Open Database"}, "values": {"sites": {"N": {"Vzz_1e21_V_per_m2": -5.04, "asymmetry": 0.09, "isotope": "14N", "quadrupole_coupling_size_MHz": 2.49, "highest_NQR_line_MHz": 1.92}, "H1": {"Vzz_1e21_V_per_m2": 2.74, "asymmetry": 0.06, "isotope": "2H", "quadrupole_coupling_size_MHz": 0.189, "highest_NQR_line_MHz": 0.145}, "H2": {"Vzz_1e21_V_per_m2": 2.74, "asymmetry": 0.06, "isotope": "2H", "quadrupole_coupling_size_MHz": 0.189, "highest_NQR_line_MHz": 0.144}, "H3": {"Vzz_1e21_V_per_m2": 2.66, "asymmetry": 0.07, "isotope": "2H", "quadrupole_coupling_size_MHz": 0.184, "highest_NQR_line_MHz": 0.141}, "H4": {"Vzz_1e21_V_per_m2": 2.64, "asymmetry": 0.06, "isotope": "2H", "quadrupole_coupling_size_MHz": 0.183, "highest_NQR_line_MHz": 0.14}, "H5": {"Vzz_1e21_V_per_m2": 2.87, "asymmetry": 0.08, "isotope": "2H", "quadrupole_coupling_size_MHz": 0.198, "highest_NQR_line_MHz": 0.153}, "H6": {"Vzz_1e21_V_per_m2": 2.67, "asymmetry": 0.06, "isotope": "2H", "quadrupole_coupling_size_MHz": 0.185, "highest_NQR_line_MHz": 0.141}, "H7": {"Vzz_1e21_V_per_m2": 2.87, "asymmetry": 0.06, "isotope": "2H", "quadrupole_coupling_size_MHz": 0.198, "highest_NQR_line_MHz": 0.152}, "H8": {"Vzz_1e21_V_per_m2": 2.75, "asymmetry": 0.07, "isotope": "2H", "quadrupole_coupling_size_MHz": 0.19, "highest_NQR_line_MHz": 0.146}, "H9": {"Vzz_1e21_V_per_m2": 2.9, "asymmetry": 0.05, "isotope": "2H", "quadrupole_coupling_size_MHz": 0.2, "highest_NQR_line_MHz": 0.153}, "H10": {"Vzz_1e21_V_per_m2": 2.66, "asymmetry": 0.06, "isotope": "2H", "quadrupole_coupling_size_MHz": 0.184, "highest_NQR_line_MHz": 0.141}, "H11": {"Vzz_1e21_V_per_m2": 2.79, "asymmetry": 0.07, "isotope": "2H", "quadrupole_coupling_size_MHz": 0.193, "highest_NQR_line_MHz": 0.148}, "Pd": {"Vzz_1e21_V_per_m2": null}, "C1": {"Vzz_1e21_V_per_m2": 3.23, "asymmetry": 0.05}, "C2": {"Vzz_1e21_V_per_m2": 4.37, "asymmetry": 0.98}, "C3": {"Vzz_1e21_V_per_m2": 1.97, "asymmetry": 0.2}, "C4": {"Vzz_1e21_V_per_m2": 2.2, "asymmetry": 0.2}, "C5": {"Vzz_1e21_V_per_m2": 2.34, "asymmetry": 0.36}, "C6": {"Vzz_1e21_V_per_m2": 3.06, "asymmetry": 0.28}, "C7": {"Vzz_1e21_V_per_m2": 3.14, "asymmetry": 0.18}, "C8": {"Vzz_1e21_V_per_m2": 2.78, "asymmetry": 0.18}, "C9": {"Vzz_1e21_V_per_m2": 2.71, "asymmetry": 0.36}, "Cl": {"Vzz_1e21_V_per_m2": -10.2, "asymmetry": 0.96, "Vzz_axis": "at 89° to its shortest bond (to Pd)", "isotope": "35Cl", "quadrupole_coupling_size_MHz": 20.2, "highest_NQR_line_MHz": 11.5}, "F": {"Vzz_1e21_V_per_m2": 27.2, "asymmetry": 0.16}}}, "ground_state": {"method": "r²SCAN+rVV10", "program": "dft", "energy_above_hull_meV_per_atom": 219, "magnetic_order": "none"}, "notes_on_the_results": {"notes": ["In 10²¹ V/m², Vzz comes out as −8.68 (asymmetry 0.81) at Pd. That isn't given as a value, since it's what is left of large parts that cancel, on which our codes have disagreed.", "By Löwdin's projections, Cl's p orbital along the axis of Vzz holds 1.97 electrons, and the two across it 1.78 each on average. These counts move charge from anions to cations, so they compare only between sites with like neighbours, and to about 0.03 electron. In our tests an imbalance of under 0.2 electron followed the gradient poorly.", "Where the asymmetry is near 1, Vzz's sign and axis say little."]}, "run_times": {"this_property": ["r²SCAN+rVV10 single point with electric field gradients (48 atoms, 96 k-points): 28 s on 16 vCPUs (AMD EPYC).", "r²SCAN+rVV10 single point (48 atoms, 96 k-points): 35 s on 16 vCPUs (AMD EPYC).", "Together these used 17 vCPU-minutes."]}}